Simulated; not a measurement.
{"series": "added F (1/4 for each (1×1) cell), on bare fcc (100) faces of the class: metal", "what_changes": "the material, and with it the slab's cell and thickness", "about": "These values are gathered from the members' own records, and the series may have further members that aren't given here. A pair of members is compared in the methods that have both. The methods disagree on it if two put it in opposite orders, each by more than any stated margin, and it's otherwise too close to tell if one is within that margin. Signs are counted likewise. A percentage is null where the mean size is within the margin. Agreement between methods doesn't show that they're right.", "quantities": [{"quantity": "the mean energy of 1/2 F₂(g) → F(surface), in eV", "methods_and_checks": ["r²SCAN+rVV10, on the lowest structures that a search on learned potentials and DFT's relaxations found. A mean or a change counts from the starting surface. RPBE and rev-vdW-DF2 are single points on the r²SCAN+rVV10 structures and lattice, and of those only rev-vdW-DF2 has dispersion. The cell keeps the untreated lattice, so a modified layer can be strained. Energies have no zero-point, thermal or spin–orbit terms, and none is a barrier. Against measurements, r²SCAN+rVV10 overbound atoms on metals by a mean 12% of their bonds (28% for halogens), where RPBE erred by 5%, and its shifts of levels were off by 38%. Both missed our marks."], "members": [{"member": "bare Ag(100), at 3.0 per nm²", "note": "The added atoms lie on the surface, and break none of its back bonds.", "r²SCAN+rVV10": -3.05, "RPBE": -2.38, "rev-vdW-DF2": -2.67}, {"member": "bare Al(100), at 3.1 per nm²", "note": "Back bonds broken in the cell: 8. Added atoms that lie beneath a neighbour: 2. Atoms other than H, N, O, S and halogens that lie over 1.2 Å from the starting places that they best match: 1 Al (up to 2.3 Å; 1 lifted by over 1.5 Å, and at most 2.2).", "r²SCAN+rVV10": -4.64, "RPBE": -4.13, "rev-vdW-DF2": -4.45}, {"member": "bare Au(100), at 3.0 per nm²", "note": "The added atoms lie on the surface, and break none of its back bonds.", "r²SCAN+rVV10": -2.26, "RPBE": -1.68, "rev-vdW-DF2": -2.0}, {"member": "bare Cu(100), at 3.9 per nm²", "note": "The added atoms lie on the surface, and break none of its back bonds.", "r²SCAN+rVV10": -3.3, "RPBE": -2.65, "rev-vdW-DF2": -2.96}, {"member": "bare Ir(100), at 3.4 per nm²", "note": "The added atoms lie on the surface, and break none of its back bonds.", "r²SCAN+rVV10": -3.07, "RPBE": -2.38, "rev-vdW-DF2": -2.76}, {"member": "bare Pd(100), at 3.3 per nm²", "note": "The added atoms lie on the surface, and break none of its back bonds. Its own record lists a doubt.", "r²SCAN+rVV10": -2.67, "RPBE": -2.07, "rev-vdW-DF2": -2.38}, {"member": "bare Rh(100), at 3.5 per nm²", "note": "The added atoms lie on the surface, and break none of its back bonds. Its own record lists a doubt.", "r²SCAN+rVV10": -3.14, "RPBE": -2.46, "rev-vdW-DF2": -2.84}], "agreement": {"margin": 0.03, "all methods": {"on_each_member's_sign": {"agree": 7, "disagree": 0}, "on_each_pair's_order": {"agree": 20, "disagree": 0, "too_close_to_tell": 1}}, "RPBE against r²SCAN+rVV10": {"on_each_member's_sign": {"agree": 7, "disagree": 0}, "on_each_pair's_order": {"agree": 20, "disagree": 0, "too_close_to_tell": 1}, "mean_difference": 0.626, "mean_absolute_difference_as_percent_of_the_mean_size": 19.8, "mean_absolute_difference_in_changes_between_members_as_percent_of_their_mean_size": 9.5}, "rev-vdW-DF2 against r²SCAN+rVV10": {"on_each_member's_sign": {"agree": 7, "disagree": 0}, "on_each_pair's_order": {"agree": 20, "disagree": 0, "too_close_to_tell": 1}, "mean_difference": 0.296, "mean_absolute_difference_as_percent_of_the_mean_size": 9.4, "mean_absolute_difference_in_changes_between_members_as_percent_of_their_mean_size": 8.8}}}, {"quantity": "the change of the work function, in eV", "methods_and_checks": [{"for": ["bare Ag(100), at 3.0 per nm²", "bare Au(100), at 3.0 per nm²", "bare Cu(100), at 3.9 per nm²", "bare Ir(100), at 3.4 per nm²", "bare Pd(100), at 3.3 per nm²", "bare Rh(100), at 3.5 per nm²"], "about": "r²SCAN+rVV10, on the lowest structures that a search on learned potentials and DFT's relaxations found. A mean or a change counts from the starting surface. RPBE and rev-vdW-DF2 are single points on the r²SCAN+rVV10 structures and lattice, and of those only rev-vdW-DF2 has dispersion. The cell keeps the untreated lattice, so a modified layer can be strained. Energies have no zero-point, thermal or spin–orbit terms, and none is a barrier. Against measurements, r²SCAN+rVV10 overbound atoms on metals by a mean 12% of their bonds (28% for halogens), where RPBE erred by 5%, and its shifts of levels were off by 38%. Both missed our marks."}, {"for": ["bare Al(100), at 3.1 per nm²"], "about": "r²SCAN+rVV10, on the lowest structures that a search on learned potentials and DFT's relaxations found. A mean or a change counts from the starting surface. RPBE and rev-vdW-DF2 are single points on the r²SCAN+rVV10 structures and lattice, and of those only rev-vdW-DF2 has dispersion. The cell keeps the untreated lattice, so a modified layer can be strained. Energies have no zero-point, thermal or spin–orbit terms, and none is a barrier. Against measurements, r²SCAN+rVV10 overbound atoms on metals by a mean 12% of their bonds (28% for halogens), where RPBE erred by 5%, and its shifts of levels were off by 38%. Both missed our marks. A rebuilt layer's shift of levels depends on the structure that its search ended in, which all the methods share. In 76 such layers a second search moved it by a mean 22% (0.24 eV) in r²SCAN+rVV10, and by up to 2 eV, with a change of sign. It moved 78 plain overlayers' shifts by a mean 4%, and seven of those by 0.05 to 0.5 eV."}], "members": [{"member": "bare Ag(100), at 3.0 per nm²", "r²SCAN+rVV10": 0.75, "RPBE": 0.76, "rev-vdW-DF2": 0.77}, {"member": "bare Al(100), at 3.1 per nm²", "r²SCAN+rVV10": 0.16, "RPBE": 0.18, "rev-vdW-DF2": 0.2}, {"member": "bare Au(100), at 3.0 per nm²", "r²SCAN+rVV10": 1.03, "RPBE": 0.99, "rev-vdW-DF2": 0.97}, {"member": "bare Cu(100), at 3.9 per nm²", "r²SCAN+rVV10": 1.11, "RPBE": 1.08, "rev-vdW-DF2": 1.09}, {"member": "bare Ir(100), at 3.4 per nm²", "r²SCAN+rVV10": 0.33, "RPBE": 0.29, "rev-vdW-DF2": 0.29}, {"member": "bare Pd(100), at 3.3 per nm²", "note": "Its own record lists a doubt.", "r²SCAN+rVV10": 1.05, "RPBE": 0.97, "rev-vdW-DF2": 0.93}, {"member": "bare Rh(100), at 3.5 per nm²", "note": "Its own record lists a doubt.", "r²SCAN+rVV10": 0.7, "RPBE": 0.64, "rev-vdW-DF2": 0.62}], "agreement": {"margin": 0.03, "all methods": {"on_each_member's_sign": {"agree": 7, "disagree": 0}, "on_each_pair's_order": {"agree": 20, "disagree": 0, "too_close_to_tell": 1}}, "RPBE against r²SCAN+rVV10": {"on_each_member's_sign": {"agree": 7, "disagree": 0}, "on_each_pair's_order": {"agree": 20, "disagree": 0, "too_close_to_tell": 1}, "mean_difference": -0.0314, "mean_absolute_difference_as_percent_of_the_mean_size": 5.5, "mean_absolute_difference_in_changes_between_members_as_percent_of_their_mean_size": 9.7}, "rev-vdW-DF2 against r²SCAN+rVV10": {"on_each_member's_sign": {"agree": 7, "disagree": 0}, "on_each_pair's_order": {"agree": 20, "disagree": 0, "too_close_to_tell": 1}, "mean_difference": -0.0371, "mean_absolute_difference_as_percent_of_the_mean_size": 7.4, "mean_absolute_difference_in_changes_between_members_as_percent_of_their_mean_size": 15.6}}}]}